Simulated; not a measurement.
{"formula": "LiBaYBr6", "space_group": "P-31c", "property": "relaxed structure and formation energy", "method": {"name": "r²SCAN+rVV10", "program": "dft"}, "notes": ["A learned potential took the relaxation's first steps, and DFT finished it. No distortion of lower symmetry was looked for, except any that an order of spins or orbitals brings, so the crystal may be unstable against one.", "The hull is built from a list of measured and predicted phases of these elements, in the same method. Most of those were relaxed by a learned potential and then loosely by DFT, which in a few left the potential's cell as it was.", "In our tests the cohesive energies of 22 transition metals missed by 0.4 eV per atom on average, and a compound carries its elements' errors in proportion.", "The formation energy is relative to bcc Li, bcc Ba, hcp Y (ferromagnetic in r²SCAN+rVV10, unlike the real metal; the moments lower that metal by about 40 meV per Y atom) and solid Br₂.", "Our list of phases has no other structure of this formula, so none was compared.", "The gap of a halide in r²SCAN+rVV10 is typically 25 to 35% too narrow, by our tests."], "values": {"formation_energy_eV_per_atom": -2.146, "energy_above_hull_meV_per_atom": 38, "cohesive_energy_eV_per_atom": 4.04, "band_gap_eV": 4.82, "gap_is_direct": false, "least_direct_gap_eV": 4.85, "density_g_per_cm3": 3.92, "volume_Å3_per_atom": 33.55, "magnetic_order": "none", "dimensions_of_bonding": 3, "is_polar": false, "nearest_neighbours_Å": {"Li–Br": 2.74, "Y–Br": 2.79, "Ba–Br": 3.21}, "neighbours": {"Li": "6 Br at 2.74 Å [LiBr₆ octahedron, angles 85 to 96°]", "Ba": "6 Br at 3.21 Å [BaBr₆ octahedron]", "Y": "6 Br at 2.79 Å [YBr₆ octahedron, angles 83 to 96°]", "Br": "1 Li at 2.74 Å, 1 Y at 2.79 Å and 1 Ba at 3.21 Å"}, "lowest_mixture_of_other_formulas": [{"formula": "YBr3", "space_group": "C2/m", "share_of_atoms": 0.444, "formation_energy_eV_per_atom": -2.13, "structure_is_from": "the Materials Project"}, {"formula": "BaBr2", "space_group": "Pnma", "share_of_atoms": 0.333, "formation_energy_eV_per_atom": -2.556, "structure_is_from": "the Materials Project"}, {"formula": "LiBr", "space_group": "Fm-3m", "share_of_atoms": 0.222, "formation_energy_eV_per_atom": -1.736, "structure_is_from": "the Materials Project"}], "energy_above_that_mixture_meV_per_atom": 38}, "structure": {"cell": {"a": 7.122, "c": 13.748}, "sites": [["Li", "2c", "1/3", "2/3", 0.25], ["Ba", "2b", 0, 0, 0], ["Y", "2d", "2/3", "1/3", 0.25], ["Br", "12i", 0.006, 0.3712, 0.1344]], "relaxed_in": "r²SCAN+rVV10", "before_relaxation": {"source": "a calculated one from the Alexandria database", "space_group": "P-31c", "cell": {"a": 7.242, "c": 14.056}, "sites": [["Li", "2c", "1/3", "2/3", 0.25], ["Ba", "2b", 0, 0, 0], ["Y", "2d", "2/3", "1/3", 0.25], ["Br", "12i", 0.0029, 0.3677, 0.1364]]}}, "notes_on_the_results": {"notes": ["Through its 6 Br, Li shares edges with 3 Y, and corners with 6 Ba. Through its 6 Br, Ba shares corners with 6 Li and 6 Y. Through its 6 Br, Y shares edges with 3 Li, and corners with 6 Ba.", "No moments survive from a start with parallel spins.", "The band gap is indirect, from a point near k = (0.22, 0.11, 0) to a point near k = (0.29, 0.26, 0.1). At their nearest, the two edges' k-points lie 0.20 Å⁻¹ apart. The least direct gap lies at M. Here k is in the reciprocal axes of the conventional cell."], "on_the_method": {"known_error": "On compounds with a large volume per atom in our tests, it missed measured formation enthalpies by 0.06 eV per atom and volumes by 1.7% on average. Its competing phases and elements may have used any of our builds. Put on one zero, their energies agreed within 0.13 meV per atom in nine of ten, but about one magnetic run in fifty ended in another state."}}, "run_times": {"relaxation_and_ground_state": ["The learned potential PET-MAD, first guess at the structure, which DFT may not use (18 atoms): 11 s on 4 vCPUs (AMD EPYC).", "r²SCAN+rVV10 single point, 2 runs (18 atoms): 6 s (75 k-points) and 10 s (32 k-points, spin-polarised) on 16 vCPUs (Intel Xeon).", "r²SCAN+rVV10 relaxation (18 atoms, 32 k-points, 5 steps): 8 s on 16 vCPUs (Intel Xeon).", "r²SCAN+rVV10 single point with band energies, 4 runs (18 atoms, 32 k-points): from 8 s to 9 s (both of those: bands at 21 k-points) on 16 vCPUs, summing to 35 s.", "Together these used 16 vCPU-minutes."]}}